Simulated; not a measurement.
{"formula": "VRhPt4", "space_group": "Cmc2_1", "property": "magnetocrystalline anisotropy and orbital moments", "method": {"name": "r²SCAN with spin–orbit coupling, in the projected form, by second variation, summed by tetrahedra, without the spins' canting", "program": "dft", "known_error": "On 20 ferromagnetic metals in our tests, given their measured structures and orders, it had the measured easy direction for 16 and the anisotropy constant within a factor of two for 10, but another order can reverse its sign. r²SCAN has no unique form for spins that can tilt. On 60 random magnets with small cells, in the DFT code but with smearing, older PAW data and coarser k-meshes, the spin–orbit part in its multicollinear form, which we trust less, differed from the projected form's by a median of 21%, and had the other sign for 6."}, "notes": ["With so heavy an element, second variation can be a third off a self-consistent result.", "The anisotropy is for 0 K, and includes the dipolar energy. We haven't tested the orbital moments against measurements.", "An element's sites are numbered as they come in the structure."], "caution": "The crystal's structure or ground state is in some doubt; see the notes after the results.", "values": {"anisotropy_constant_MJ_per_m3": 0.061, "anisotropy_energy_meV_per_magnetic_atom": 0.033, "easy_axis": "a", "hard_axis": "b", "direction_is_clear_of_the_k_point_error": false, "orbital_moments_μB": {"spins along a": {"V": 0.012, "Rh": 0.016, "Pt1": 0.019, "Pt2": 0.024, "Pt3": 0.033, "Pt4": 0.028}, "spins along c": {"V": 0.036, "Rh": 0.0, "Pt1": 0.018, "Pt2": 0.032, "Pt3": 0.033, "Pt4": 0.03}}}, "structure": {"cell": {"a": 3.831, "b": 11.724, "c": 7.797}, "sites": [["V", "4a", 0, 0.1709, 0], ["Rh", "4a", 0, 0.3321, 0.2646], ["Pt", "4a", 0, 0.0021, 0.7574], ["Pt", "4a", 0, 0.173, 0.5077], ["Pt", "4a", 0, 0.3308, 0.7517], ["Pt", "4a", 0, 0.4956, 0.5075]], "relaxed_in": "r²SCAN", "starting_structure": "a calculated one from the Alexandria database"}, "ground_state": {"method": "r²SCAN", "program": "dft", "energy_above_hull_meV_per_atom": 12, "magnetic_order": "ferrimagnetic", "kind_of_order_is_decided_in_this_method": false}, "notes_on_the_results": {"notes": ["Spin–orbit coupling is added to the collinear state by second variation. In r²SCAN the spin moments within atomic spheres are V 0.70, Rh −0.37, Pt1 −0.09, Pt2 −0.10, Pt3 −0.12, Pt4 −0.10 μB. The magnetic atoms are taken to be those of V.", "The easiest direction comes out as a. Spins along c cost 0.033 meV per magnetic atom more, and along b, the hardest, 0.657. The barrier between the first two is K = 0.061 MJ/m³, to within about 0.155 from the k-points and how they are summed. K is too near its error, so which direction is easier isn't settled.", "In meV per magnetic atom, the energy along c less that along a is made of +0.201 from spin–orbit coupling in second variation with smearing, −0.169 from removing the smearing and +0.002 from the dipolar fields between the atoms (without a sample's shape). Half the change in each element's spin–orbit energy is V +0.014, Rh +0.005, Pt +0.157. That splits what two elements cause together equally between them, and would add up to the first part if second order were exact. The shares leave out what removing the smearing adds, so they are at best a rough guide to which element causes the anisotropy.", "Orbital moments are means over a site's atoms, projected on orthogonalised (Löwdin) atomic orbitals, in second variation, and positive where parallel to the atom's spin.", "The dipolar part is summed over the spin density of the run without spin–orbit coupling. It leaves out each atom's field on itself, taking an atom to be all the points that lie nearest to it.", "In its projected form, r²SCAN sees the spin density only along the direction that is being tested, so a tilt of the spins away from that direction has no exchange field. Symmetry lets the spins cant when they lie along some of these directions. The projected form leaves out the energy of that canting, which can exceed the whole anisotropy, and reverse its sign.", "The finest k-mesh has 8,100 points. The directions' energies are summed on it by tetrahedra, which have no smearing but converge more slowly with the k-mesh. The density, the spin and orbital moments and the elements' shares have a Gaussian smearing of 0.1 eV. The PAW data and the cutoff, of 627 eV, are the defaults of the DFT code.", "The remaining notes are on the crystal's structure and ground state.", "DFT often gives a metal weak moments that the real one lacks, so this one's may not be real.", "Spin–orbit coupling takes the ground state's largest spin moment from 0.63 to 0.41 μB."]}, "run_times": {"this_property": ["r²SCAN single point (12 atoms, 300 k-points, spin-polarised): 3.5 min on 8 vCPUs (Intel Xeon).", "NumPy and SciPy, dipolar sum over the spin density: 17 s on 8 vCPUs (Intel Xeon).", "r²SCAN single point with force-theorem magnetic anisotropy, continued from the converged state, 2 runs (12 atoms, 300 k-points, spin-polarised): 37 min (2,400-point k-mesh for the non-self-consistent bands) and 55 min (8,100-point k-mesh for the non-self-consistent bands) on 8 vCPUs (Intel Xeon).", "Together these used 13 vCPU-hours."]}}